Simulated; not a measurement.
{"formula": "Y2CoAl3", "space_group": "P6_3/mmc", "property": "magnetic ordering temperature, exchange couplings and magnons", "method": {"name": "r²SCAN linear response, with a classical Monte Carlo", "program": "The DFT code and UppASD 6.0.2"}, "notes": ["The spins are turned slightly, with all the electrons free to relax, and the energy is mapped on E = −Σ J e·e over pairs of unit vectors, so a positive J favours parallel spins.", "The model leaves out anisotropy, which can hold a collinear order against a small gain.", "The Curie–Weiss temperature is much rougher than an ordering temperature, and can have the wrong sign where couplings compete.", "A coupling's neighbours are the number of such pairs that an atom of its first site has, on average.", "The remaining notes are on the crystal's structure and ground state.", "r²SCAN puts the magnetic metals Cr, Fe and Co too low in energy beside many of their compounds, so one that has been made can seem unstable, most of all where that element is among its competing phases.", "r²SCAN can give a metal moments that are too large, or that the real one lacks, and can choose the wrong order."], "caution": "Some of these results are doubtful; see the notes after them.", "values": {"neel_temperature_K": null, "mean_field_temperature_K": null, "curie_weiss_temperature_K": -112, "model_keeps_the_order": false, "magnon_bandwidth_meV": null, "mean_spins_with_what_they_induce_μB": {"Co": 0.91}, "chief_couplings": [{"pair": "Co–Co", "distance_Å": 4.35, "neighbours": 2, "spins": "opposed", "J_meV": 0.62}, {"pair": "Co–Co", "distance_Å": 5.48, "neighbours": 4, "spins": "opposed", "J_meV": -6.47}, {"pair": "Co–Co", "distance_Å": 5.48, "neighbours": 2, "spins": "parallel", "J_meV": -2.07}, {"pair": "Co–Co", "distance_Å": 7.0, "neighbours": 4, "spins": "opposed", "J_meV": -2.17}, {"pair": "Co–Co", "distance_Å": 7.0, "neighbours": 8, "spins": "parallel", "J_meV": 1.39}, {"pair": "Co–Co", "distance_Å": 8.69, "neighbours": 2, "spins": "parallel", "J_meV": 1.2}, {"pair": "Co–Co", "distance_Å": 9.5, "neighbours": 2, "spins": "parallel", "J_meV": 0.9}, {"pair": "Co–Co", "distance_Å": 9.5, "neighbours": 4, "spins": "opposed", "J_meV": 0.4}, {"pair": "Co–Co", "distance_Å": 10.28, "neighbours": 4, "spins": "opposed", "J_meV": 0.53}, {"pair": "Co–Co", "distance_Å": 10.28, "neighbours": 4, "spins": "opposed", "J_meV": -0.5}, {"pair": "Co–Co", "distance_Å": 10.28, "neighbours": 4, "spins": "parallel", "J_meV": -0.06}, {"pair": "Co–Co", "distance_Å": 10.97, "neighbours": 6, "spins": "parallel", "J_meV": -1.17}]}, "structure": {"cell": {"a": 5.485, "c": 8.694}, "sites": [["Y", "4f", "1/3", "2/3", 0.059], ["Co", "2a", 0, 0, 0], ["Al", "6h", 0.8367, 0.6734, 0.25]], "relaxed_in": "r²SCAN", "starting_structure": "a calculated one from the Alexandria database"}, "ground_state": {"method": "r²SCAN", "program": "dft", "energy_above_hull_meV_per_atom": 12, "magnetic_order": "antiferromagnetic"}, "notes_on_the_results": {"notes": ["In this calculation it is a metal.", "All of one atom's couplings add up to: Co +35.3 meV. In such a sum each counts as positive where it favours this order. The model fades them out between 12 and 24 Å, and each sum is of the faded ones, though the chief couplings are given whole. Pairs that the crystal's symmetry relates have different couplings in this order, which no Heisenberg model on a rigid lattice would give. One cause may be that the order strains the cell, so that the pairs' lengths differ from those listed by up to 0.03 Å. The couplings are therefore averaged, and then add up to: Co +2.64 meV. In the model, parallel spins lie 16 meV per spin above this order, with the structure held.", "Cooled in UppASD, the model ends in a spiral or canted state, 11 meV per spin below this order. That gain is 89.6% of the cooled state's energy. In that state the Co–Co pairs at 5.48 Å that are parallel in this order have a mean cosine of −0.50, and the Co–Co pairs at 10.97 Å that are parallel in this order have a mean cosine of −0.50. That is for the averaged couplings. With those that were calculated, a small turn lowers this order's energy.", "In a classical Monte Carlo (UppASD) the cooled state orders at 64 K, against 97 K in mean field. Since that state isn't the collinear order that was calculated, neither of its temperatures is given as a value. Couplings from small turns may not hold so far from the calculated order, so they suggest only that turning some spins would lower it. Moments this small change their size as they turn, which the model leaves out, so the temperatures may be wrong by a factor of two or more.", "The response is on a k-mesh of 250 points, with a smearing of 0.1 eV.", "A metal's distant couplings converge slowly. In our test on 142 metals of up to 16 atoms, by the force theorem, a k-mesh 1.5 times as fine, with the couplings faded out by 36 Å, changed the mean-field temperature by a median 1%. It changed those stiffnesses and magnon speeds that we would give as values by a median 3%, and one in ten by over 14%, and it reversed the order's stability against small turns in 9 of the metals.", "The remaining notes are on the crystal's structure and ground state.", "A non-collinear magnetic order, of which none was calculated, is likely to be lower.", "In its magnetic order, a distortion strains the crystal by up to 0.3%, which is averaged out in the structure that is given."]}, "run_times": {"this_property": ["r²SCAN single point (24 atoms, 45 k-points, spin-polarised, light settings): 8 s on 16 vCPUs (AMD EPYC).", "r²SCAN single point with exchange couplings (24 atoms, 250 k-points, spin-polarised): 13 min on 16 vCPUs (Intel Xeon).", "UppASD, classical Heisenberg Monte Carlo temperature scan with the model's ground state (4 spins and 1,052 couplings per cell, supercells of some thousands of spins): 6.0 min on 2 vCPUs (Intel Xeon).", "Together these used 3.7 vCPU-hours."]}}